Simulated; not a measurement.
{"formula": "AgRuO3", "space_group": "Pmmm", "property": "magnetic ordering temperature, exchange couplings and magnons", "method": {"name": "r²SCAN linear response, with a classical Monte Carlo", "program": "The DFT code and UppASD 6.0.2"}, "notes": ["These values belong to the calculated collinear order, which may well not be the real one, and another order would have others.", "The spins are turned slightly, with all the electrons free to relax, and the energy is mapped on E = −Σ J e·e over pairs of unit vectors, so a positive J favours parallel spins.", "The model leaves out anisotropy, which can hold a collinear order against a small gain.", "The Curie–Weiss temperature is much rougher than an ordering temperature, and can have the wrong sign where couplings compete.", "A coupling's neighbours are the number of such pairs that an atom of its first site has, on average.", "The remaining notes are on the crystal's structure and ground state.", "Without a U, r²SCAN can turn an insulating oxide or halide with moments into a metal.", "r²SCAN can give a metal moments that are too large, or that the real one lacks, and can choose the wrong order."], "caution": "Some of these results are doubtful; see the notes after them.", "values": {"neel_temperature_K": null, "mean_field_temperature_K": null, "curie_weiss_temperature_K": -220, "model_keeps_the_order": false, "magnon_bandwidth_meV": null, "mean_spins_with_what_they_induce_μB": {"Ru": 1.44}, "chief_couplings": [{"pair": "Ru–Ru", "distance_Å": 3.06, "neighbours": 2, "spins": "opposed", "J_meV": -5.9}, {"pair": "Ru–Ru", "distance_Å": 3.67, "neighbours": 2, "spins": "opposed", "J_meV": -61.3}, {"pair": "Ru–Ru", "distance_Å": 5.34, "neighbours": 2, "spins": "parallel", "J_meV": 2.3}, {"pair": "Ru–Ru", "distance_Å": 6.11, "neighbours": 2, "spins": "parallel", "J_meV": 17.7}, {"pair": "Ru–Ru", "distance_Å": 7.13, "neighbours": 4, "spins": "opposed", "J_meV": 2.9}, {"pair": "Ru–Ru", "distance_Å": 7.34, "neighbours": 2, "spins": "parallel", "J_meV": 26.2}, {"pair": "Ru–Ru", "distance_Å": 11.01, "neighbours": 2, "spins": "opposed", "J_meV": -4.3}]}, "structure": {"cell": {"a": 3.056, "b": 3.669, "c": 5.344}, "sites": [["Ag", "1a", 0, 0, 0], ["Ru", "1h", 0.5, 0.5, 0.5], ["O", "1d", 0.5, 0, 0.5], ["O", "2r", 0, 0.5, 0.2542]], "relaxed_in": "r²SCAN", "starting_structure": "a calculated one from the Alexandria database"}, "ground_state": {"method": "r²SCAN", "program": "dft", "energy_above_hull_meV_per_atom": 14, "magnetic_order": "antiferromagnetic"}, "notes_on_the_results": {"notes": ["The state that began with all its spins parallel has lost its moments, and lies 55 meV per spin above this order in r²SCAN, which is far less than parallel spins do in the model. So its spins don't follow the model, and none of these values can be relied on.", "An oxide or a halide without a gap is often a false metal, whose couplings can be far from the real crystal's.", "In this calculation it is a metal.", "All of one atom's couplings add up to: Ru +208 meV. In such a sum each counts as positive where it favours this order. The model fades them out between 12 and 24 Å, and each sum is of the faded ones, though the chief couplings are given whole. In the model, parallel spins lie 132 meV per spin above this order, with the structure held.", "Cooled in UppASD, the model ends in another collinear order, 3.0 meV per spin below this order. That gain is 2.8% of the cooled state's energy. In that state the Ru–Ru pairs at 5.34 Å that are parallel in this order have a mean cosine of −1.00, and the Ru–Ru pairs at 8.12 Å that are parallel in this order have a mean cosine of −1.00.", "In a classical Monte Carlo (UppASD) the cooled state orders at 451 K, against 826 K in mean field. Since that state isn't the collinear order that was calculated, neither of its temperatures is given as a value. In one direction its order has next to no stiffness, since its layers or chains are hardly coupled or since couplings cancel, and a lone layer or chain of such spins never quite orders. So the Monte Carlo's figure is only an estimate: the temperature at which the order spreads across the finite sample that was simulated, or across one of its layers. Whether and where the real crystal orders would depend on its anisotropy and on quantum fluctuations, which are left out.", "The response is on a k-mesh of 864 points, with a smearing of 0.1 eV.", "A metal's distant couplings converge slowly. In our test on 142 metals of up to 16 atoms, by the force theorem, a k-mesh 1.5 times as fine, with the couplings faded out by 36 Å, changed the mean-field temperature by a median 1%. It changed those stiffnesses and magnon speeds that we would give as values by a median 3%, and one in ten by over 14%, and it reversed the order's stability against small turns in 9 of the metals.", "The remaining notes are on the crystal's structure and ground state.", "The crystal lies 14 meV per atom above another structure of this formula, one from our own calculations in space group R-3c.", "The ground state leaves out spin–orbit coupling, which is strong on Ru, and can change or remove the moments, and with them the order and any gap."]}, "run_times": {"this_property": ["r²SCAN single point (10 atoms, 144 k-points, spin-polarised, light settings): 7 s on 4 vCPUs (AMD EPYC).", "r²SCAN single point with exchange couplings (10 atoms, 864 k-points, spin-polarised): 8.6 min on 8 vCPUs (Intel Xeon).", "UppASD, classical Heisenberg Monte Carlo temperature scan with the model's ground state (2 spins and 958 couplings per cell, supercells of some thousands of spins): 21 min on 2 vCPUs (AMD EPYC).", "Together these used 1.9 vCPU-hours."]}}